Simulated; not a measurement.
{"material": "GaN with Y on 50% of the cation sites, stress-free", "series": ["GaN with 24 X on cation sites, in a cell of 48 formula units, stress-free: the element X changes", "GaN with n Y on cation sites, in a cell of 48 formula units, stress-free: the number n changes"], "method": "Plane-wave PAW DFT in our DFT code, with static nuclei, in a neutral periodic cell of 48 formula units, Ga24Y24N48. Structures were searched with the learned potential PET-MAD, which also proposed the steps, and relaxed on r²SCAN+rVV10's forces at the k-point (¼, ¼, ¼). Values in r²SCAN, PBEsol and LDA are each relaxed again in that functional, on its own lattice, and HSE06's are single points on the r²SCAN+rVV10 structures. Energies, gaps and charges are taken on four k-points that include Γ, after a search for lower electronic states, which also tries spin in the main method, and in the others if the gap is narrow. A gap is between the last filled and the first empty level there, a defect's included. The smooth cutoff is centred at 570 eV, or 510 eV in HSE06. The cell's size and c/a are free, and it keeps its hexagonal or cubic shape. The cations are in one fixed quasi-random arrangement. Coordinations are Hoppe's effective ones, with their weighted bond lengths. The layered structure is the wurtzite's own cell, relaxed with each column's mean buckling held at zero, so it needn't be a minimum. Rock salt and zinc blende have a quasi-random arrangement of their own. Two cells' levels are lined up by the mean electrostatic potential at their N atoms. There is no vibrational, surface or interface energy.", "known_errors": ["The checks against measurements give mean differences, for r²SCAN+rVV10 unless another method is named. Our marks were set beforehand. A value's is in brackets, and changes between compositions or stresses have to be within 50% of their size, with 80% going the right way.", "The lattice constant a, against AlScN and GaScN films: 0.8% off on 13 values (mark 1%); the changes are 31% off; 9 of 9 go the right way. This met our marks.", "The ratio c/a, against AlScN, AlBN, GaScN and ZnMgO films: 0.9% off on 20 values (mark 1.5%); the changes are 33% off; 12 of 12 go the right way. This met our marks.", "The HSE06 gap, against AlScN, AlBN, AlYN and ZnMgO films: 12% off on 13 values (mark 10%); the changes are 39% off; 7 of 8 go the right way. This missed our marks.", "The dopant's share past which rock salt is lower than wurtzite, against where it first appears in films: 33% off on 4 values (mark 25%). This missed our marks. It's 49% against 35 to 40% in AlScN, 37% against 58% in ZnMgO, and 19% against 30% in AlCrN.", "Other dopants weren't checked, nor the effects of vacancies or strain.", "VASP's r²SCAN+rVV10 differs by 1% on 7 energies (of 339 meV per formula unit on average).", "In undoped crystals, on 33 energies (of 350 meV per formula unit on average), the differences from the RPA are 3% for r²SCAN+rVV10, 5% for r²SCAN, 9% for PBEsol, 6% for LDA and 4% for HSE06.", "A doped cell's stress-free phases are searched twice, the second time harder. So a lower form may remain.", "Another quasi-random arrangement of the dopants changed 36 energies between phases by 5% on average, and 27 meV per formula unit at most."], "doubts": ["Some of these results are doubtful; see the notes after them."], "energy_over_the_wurtzite_phase_meV_per_formula_unit": {"layered hexagonal (held flat)": {"r²SCAN+rVV10": 143.2, "r²SCAN": 149.3, "PBEsol": 124.3, "LDA": 127.2, "HSE06": 147.3, "methods_agree_on_the_sign": "yes"}, "rock salt": {"r²SCAN+rVV10": 230.5, "PBEsol": 215.2, "LDA": 209.2, "HSE06": 279.4, "methods_agree_on_the_sign": "yes among these, but there is no value in r²SCAN"}, "zinc blende": {"r²SCAN+rVV10": 136.4, "r²SCAN": 134.6, "PBEsol": 125.6, "LDA": 129.0, "HSE06": 138.6, "methods_agree_on_the_sign": "yes"}}, "lowest_of_these": {"r²SCAN+rVV10": "wurtzite", "r²SCAN": "wurtzite", "PBEsol": "wurtzite", "LDA": "wurtzite", "HSE06": "wurtzite"}, "changes": {"from": "GaN, stress-free", "the layered hexagonal (held flat) phase's energy over the wurtzite phase's, in meV per formula unit": {"r²SCAN+rVV10": -347.0, "r²SCAN": -346.1, "PBEsol": -343.8, "LDA": -359.8, "HSE06": -342.4, "methods_agree_on_the_sign": "yes"}, "the rock salt phase's energy over the wurtzite phase's, in meV per formula unit": {"r²SCAN+rVV10": -660.8, "PBEsol": -645.3, "LDA": -671.4, "HSE06": -675.7, "methods_agree_on_the_sign": "yes among these, but there is no value in r²SCAN"}, "the zinc blende phase's energy over the wurtzite phase's, in meV per formula unit": {"r²SCAN+rVV10": 122.7, "r²SCAN": 120.6, "PBEsol": 114.0, "LDA": 118.2, "HSE06": 119.7, "methods_agree_on_the_sign": "yes"}, "the wurtzite phase's gap, in eV": {"r²SCAN+rVV10": -0.18, "r²SCAN": -0.13, "PBEsol": -0.09, "LDA": -0.24, "HSE06": -0.32, "methods_agree_on_the_sign": "yes"}, "the wurtzite phase's last filled and first empty levels, in eV": {"HSE06": [-0.61, -0.93]}}, "phases": {"wurtzite": {"search": "PET-MAD relaxed 51 starts, of which 51 kept this phase, and r²SCAN+rVV10 refined 2.", "r²SCAN+rVV10": {"a_A": 3.569, "c_A": 5.198, "c_over_a": 1.456, "mean_u": 0.4097, "least_and_most_buckling_of_a_column_A": [0.21, 0.7], "volume_per_cation_site_A3": 28.66, "by_element": {"Ga": {"coordination": 3.8, "bond_A": 1.971, "bader_charge_e": 1.59}, "Y": {"coordination": 4.2, "bond_A": 2.267, "bader_charge_e": 1.98}, "N": {"coordination": 3.5, "bond_A": 2.071, "bader_charge_e": -1.78}}}, "r²SCAN": {"a_A": 3.575, "c_A": 5.221}, "PBEsol": {"a_A": 3.563, "c_A": 5.186}, "LDA": {"a_A": 3.535, "c_A": 5.132}, "gap_eV": {"r²SCAN+rVV10": 2.19, "r²SCAN": 2.23, "PBEsol": 1.8, "LDA": 1.89, "HSE06": 2.94}}, "layered hexagonal (held flat)": {"r²SCAN+rVV10": {"a_A": 3.661, "c_A": 4.84, "c_over_a": 1.322, "mean_u": 0.5, "least_and_most_buckling_of_a_column_A": [0.0, 0.0], "volume_per_cation_site_A3": 28.09, "by_element": {"Ga": {"coordination": 3.5, "bond_A": 1.99, "bader_charge_e": 1.58}, "Y": {"coordination": 4.6, "bond_A": 2.289, "bader_charge_e": 1.98}, "N": {"coordination": 3.6, "bond_A": 2.103, "bader_charge_e": -1.78}}}, "r²SCAN": {"a_A": 3.67, "c_A": 4.871}, "PBEsol": {"a_A": 3.662, "c_A": 4.802}, "LDA": {"a_A": 3.633, "c_A": 4.755}, "gap_eV": {"r²SCAN+rVV10": 1.53, "r²SCAN": 1.55, "PBEsol": 1.16, "LDA": 1.29, "HSE06": 2.2}, "last_filled_and_first_empty_levels'_shifts_from_the_wurtzite_phase_eV": {"HSE06": [0.57, -0.16]}}, "rock salt": {"search": "PET-MAD relaxed 83 starts, of which 49 kept this phase, and r²SCAN+rVV10 refined 5.", "r²SCAN+rVV10": {"a_A": 4.685, "volume_per_cation_site_A3": 25.7, "by_element": {"Ga": {"coordination": 3.8, "bond_A": 2.03, "bader_charge_e": 1.55}, "Y": {"coordination": 5.6, "bond_A": 2.371, "bader_charge_e": 2.01}, "N": {"coordination": 4.0, "bond_A": 2.159, "bader_charge_e": -1.78}}}, "PBEsol": {"a_A": 4.662}, "LDA": {"a_A": 4.62}, "gap_eV": {"r²SCAN+rVV10": 1.68, "PBEsol": 1.33, "LDA": 1.47, "HSE06": 2.37}, "last_filled_and_first_empty_levels'_shifts_from_the_wurtzite_phase_eV": {"HSE06": [0.46, -0.11]}}, "zinc blende": {"search": "PET-MAD relaxed 51 starts, of which 51 kept this phase, and r²SCAN+rVV10 refined 2.", "r²SCAN+rVV10": {"a_A": 4.864, "volume_per_cation_site_A3": 28.77, "by_element": {"Ga": {"coordination": 4.0, "bond_A": 1.99, "bader_charge_e": 1.57}, "Y": {"coordination": 4.0, "bond_A": 2.237, "bader_charge_e": 1.95}, "N": {"coordination": 3.6, "bond_A": 2.075, "bader_charge_e": -1.76}}}, "r²SCAN": {"a_A": 4.876}, "PBEsol": {"a_A": 4.858}, "LDA": {"a_A": 4.814}, "gap_eV": {"r²SCAN+rVV10": 2.03, "r²SCAN": 2.05, "PBEsol": 1.64, "LDA": 1.75, "HSE06": 2.8}, "last_filled_and_first_empty_levels'_shifts_from_the_wurtzite_phase_eV": {"HSE06": [-0.05, -0.18]}}}, "r²SCAN+rVV10_structure_of_the_wurtzite_phase": {"cell_A": [[10.706, 0.0, 0.0], [0.0, 12.362, 0.0], [0.0, 0.0, 10.395]], "fractional_positions": {"Ga": "0.9946 0.0054 0.9992; 0.1664 0.2384 0.0005; 0.9987 0.0242 0.5059; 0.1309 0.2620 0.5127; 0.9901 0.1760 0.7618; 0.1502 0.4066 0.7628; 0.9880 0.6613 0.2636; 0.9875 0.4826 0.5201; 0.9940 0.6576 0.7483; 0.3411 0.1851 0.2687; 0.5028 0.4090 0.2657; 0.5216 0.2536 0.5152; 0.5233 0.9191 0.2644; 0.5063 0.9692 0.7547; 0.8335 0.2497 0.9991; 0.6765 0.0149 0.5066; 0.8334 0.2497 0.5169; 0.6808 0.1746 0.7552; 0.8309 0.4066 0.7561; 0.6644 0.4876 0.0047; 0.8335 0.9128 0.2745; 0.6839 0.4867 0.5098; 0.8279 0.6898 0.5193; 0.6854 0.6435 0.7682", "Y": "0.9931 0.1626 0.2384; 0.1518 0.4069 0.2347; 0.9846 0.4941 0.9756; 0.1558 0.7532 0.0059; 0.1552 0.9289 0.2430; 0.1404 0.7528 0.4879; 0.1632 0.9310 0.7474; 0.3437 0.0175 0.0124; 0.5067 0.2571 0.9849; 0.3483 0.0126 0.4739; 0.3253 0.1876 0.7199; 0.5136 0.4283 0.7285; 0.3343 0.4875 0.0010; 0.5067 0.7488 0.9631; 0.3381 0.6698 0.2555; 0.3226 0.4778 0.4853; 0.5226 0.7479 0.5214; 0.3153 0.6549 0.7358; 0.6925 0.9981 0.9882; 0.6609 0.1611 0.2518; 0.8232 0.4192 0.2534; 0.8459 0.7564 0.9980; 0.6692 0.6656 0.2351; 0.8410 0.9144 0.7046", "N": "0.9700 0.9915 0.1877; 0.1829 0.2277 0.1908; 0.9889 0.1772 0.4539; 0.1298 0.4071 0.4485; 0.0024 0.0320 0.6923; 0.1302 0.2617 0.6977; 0.9975 0.1683 0.9558; 0.1569 0.3926 0.9595; 0.9878 0.5178 0.1885; 0.1473 0.7458 0.2364; 0.9791 0.6345 0.4547; 0.1499 0.9382 0.4607; 0.9947 0.4916 0.7157; 0.1360 0.7523 0.7064; 0.0010 0.6647 0.9309; 0.1613 0.9363 0.9768; 0.3611 0.0176 0.2374; 0.4883 0.2598 0.2057; 0.3386 0.2018 0.4673; 0.5270 0.4085 0.4656; 0.3478 0.0067 0.6961; 0.5263 0.2485 0.7077; 0.3221 0.1825 0.9344; 0.5137 0.4283 0.9376; 0.3409 0.4860 0.2370; 0.5016 0.7712 0.2008; 0.3326 0.6664 0.4811; 0.5359 0.9252 0.4550; 0.3058 0.4749 0.7096; 0.5203 0.7069 0.7319; 0.3248 0.6622 0.9634; 0.5082 0.9279 0.9285; 0.6791 0.9816 0.2047; 0.8262 0.2526 0.1846; 0.6745 0.1731 0.4652; 0.8346 0.4039 0.4686; 0.6659 0.0195 0.7001; 0.8345 0.2515 0.7056; 0.6869 0.1713 0.9454; 0.8096 0.3999 0.9454; 0.6411 0.4878 0.1916; 0.8498 0.7586 0.2176; 0.6775 0.6378 0.4496; 0.8399 0.9428 0.4644; 0.7015 0.4998 0.6951; 0.8320 0.7234 0.6983; 0.6858 0.6424 0.9629; 0.8653 0.9215 0.9182"}}, "notes_on_the_results": {"doubts": ["In r²SCAN, the rock salt phase distorted past our own limit of 0.40 Å rms. It ended 0.60 Å rms from that lattice's sites."]}, "run_times": ["one phase's search with PET-MAD, and its r²SCAN+rVV10 relaxations in our DFT code, 3 runs (96 atoms): 192 to 891 s each on 4 vCPUs (AMD EPYC).", "one phase's search with PET-MAD, and its r²SCAN+rVV10 relaxations in our DFT code, 3 runs (96 atoms): 200 to 754 s each on 8 vCPUs (AMD EPYC).", "one route's r²SCAN+rVV10 relaxations and elastic bands in our DFT code, with starts and steps from PET-MAD (96 atoms): 1,202 s on 4 vCPUs (AMD EPYC).", "r²SCAN+rVV10 single points in our DFT code, with a search for lower electronic states and Bader charges (96 atoms): 557 s on 16 vCPUs (AMD EPYC).", "the phases, bands and saddle relaxed again in r²SCAN, in our DFT code, with steps from PET-MAD (96 atoms): 814 s on 8 vCPUs (AMD EPYC).", "r²SCAN single points in our DFT code, with a search for lower electronic states (96 atoms): 178 s on 16 vCPUs (AMD EPYC).", "the phases, bands and saddle relaxed again in PBEsol, in our DFT code, with steps from PET-MAD (96 atoms): 461 s on 8 vCPUs (AMD EPYC).", "PBEsol single points in our DFT code, with a search for lower electronic states (96 atoms): 70 s on 16 vCPUs (AMD EPYC).", "the phases, bands and saddle relaxed again in LDA, in our DFT code, with steps from PET-MAD (96 atoms): 688 s on 8 vCPUs (AMD EPYC).", "LDA single points in our DFT code, with a search for lower electronic states (96 atoms): 84 s on 16 vCPUs (AMD EPYC).", "HSE06 single points in our DFT code, with a search for lower electronic states (96 atoms): 50 s on one H200."]}